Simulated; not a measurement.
{"formula": "RuRhGaSn", "space_group": "F-43m", "property": "relaxed structure and formation energy", "method": {"name": "r²SCAN", "program": "dft", "known_error": "On alloys and other crystals with few anions or none in our tests, it missed measured formation enthalpies by 0.05 eV per atom and volumes by 1.5% on average. Its competing phases and elements may have used any of our builds. Put on one zero, their energies agreed within 0.13 meV per atom in nine of ten, but about one magnetic run in fifty ended in another state."}, "notes": ["A learned potential took the relaxation's first steps, and DFT finished it. No distortion of lower symmetry was looked for, except any that an order of spins or orbitals brings, so the crystal may be unstable against one.", "The values with spin–orbit coupling rest on a further run, with no atom moved. All the others leave it out.", "The hull is built from a list of measured and predicted phases of these elements, in the same method. Most of those were relaxed by a learned potential and then loosely by DFT, which in a few left the potential's cell as it was.", "In our tests the cohesive energies of 22 transition metals missed by 0.4 eV per atom on average, and a compound carries its elements' errors in proportion.", "The states at the Fermi level are averaged over about 0.1 eV.", "Our list of phases has no other structure of this formula, so none was compared.", "r²SCAN puts grey tin, the reference for Sn, about 0.1 eV per atom too far below white tin, the metal (against the real difference in Mehl et al., arXiv:2010.07168). So a metal's formation energy can be about 0.1 eV too high for each Sn atom, as our fit to measured intermetallics also finds, with a wide scatter. That changes its energy above the hull only where elemental Sn is a competing phase."], "values": {"formation_energy_eV_per_atom": -0.354, "energy_above_hull_meV_per_atom": 92, "cohesive_energy_eV_per_atom": 4.81, "band_gap_eV": 0.0, "states_at_fermi_level_per_eV_per_atom": 0.36, "unenhanced_sommerfeld_coefficient_mJ_per_K2_per_mol_of_atoms": 0.85, "density_g_per_cm3": 10.78, "volume_Å3_per_atom": 15.12, "magnetic_order": "none", "formation_energy_with_spin_orbit_eV_per_atom": -0.35, "band_gap_with_spin_orbit_eV": 0.0, "states_at_fermi_level_with_spin_orbit_per_eV_per_atom": 0.37, "dimensions_of_bonding": 3, "is_polar": false, "nearest_neighbours_Å": {"Rh–Ga": 2.7, "Ru–Ga": 2.7, "Ru–Sn": 2.7}, "neighbours": {"Ru": "4 Ga at 2.70 Å, 4 Sn at 2.70 Å and 6 Rh at 3.12 Å", "Rh": "4 Ga at 2.70 Å, 4 Sn at 2.70 Å and 6 Ru at 3.12 Å", "Ga": "4 Rh at 2.70 Å, 4 Ru at 2.70 Å and 6 Sn at 3.12 Å", "Sn": "4 Ru at 2.70 Å, 4 Rh at 2.70 Å and 6 Ga at 3.12 Å"}, "lowest_mixture_of_other_formulas": [{"formula": "RuRh2Ga3", "space_group": "P-3m1", "share_of_atoms": 0.5, "formation_energy_eV_per_atom": -0.643, "structure_is_by_analogy": true}, {"formula": "Ru2Sn3", "space_group": "P-4c2", "share_of_atoms": 0.222, "formation_energy_eV_per_atom": -0.151, "structure_is_from": "the Materials Project"}, {"formula": "Rh5Sn7", "space_group": "I4mm", "share_of_atoms": 0.2, "formation_energy_eV_per_atom": -0.453, "structure_is_by_analogy": true}, {"formula": "Ru", "share_of_atoms": 0.078}], "energy_above_that_mixture_meV_per_atom": 92}, "structure": {"cell": {"a": 6.23}, "sites": [["Ru", "4a", 0, 0, 0], ["Rh", "4b", 0.5, 0.5, 0.5], ["Ga", "4c", 0.25, 0.25, 0.25], ["Sn", "4d", 0.75, 0.75, 0.75]], "relaxed_in": "r²SCAN", "before_relaxation": {"source": "a calculated one from the Alexandria database", "space_group": "F-43m", "cell": {"a": 6.291}, "sites": [["Ru", "4a", 0, 0, 0], ["Rh", "4b", 0.5, 0.5, 0.5], ["Ga", "4c", 0.25, 0.25, 0.25], ["Sn", "4d", 0.75, 0.75, 0.75]]}}, "notes_on_the_results": {"notes": ["The formation energy is relative to hcp Ru, fcc Rh, α-Ga and grey Sn.", "No lower state came from starting with parallel or opposed spins."]}, "run_times": {"relaxation_and_ground_state": ["The learned potential PET-MAD, first guess at the structure, which DFT may not use (4 atoms): 9 s on 4 vCPUs (Intel Xeon).", "r²SCAN single point, 7 runs: from 3 s (4 atoms, 8×8×8 k-mesh, light settings) to 23 s (8 atoms, 256 k-points, spin-polarised, light settings) on 4 vCPUs, summing to 74 s.", "r²SCAN relaxation, 2 runs (4 atoms): 12 s (9×9×9 k-mesh, 5 steps) and 21 s (15×15×15 k-mesh, 4 steps) on 4 vCPUs (Intel Xeon).", "r²SCAN single point with band energies (4 atoms, 9×9×9 k-mesh, bands at 132 k-points): 7 s on 4 vCPUs (AMD EPYC).", "r²SCAN single point with density of states (4 atoms, 13×13×13 k-mesh): 9 s on 4 vCPUs (AMD EPYC).", "r²SCAN+SOC single point with density of states (4 atoms, 13×13×13 k-mesh): 9 s on 16 vCPUs (AMD EPYC).", "Together these used 11 vCPU-minutes."]}}